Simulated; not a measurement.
{"formula": "Sc4Mg3Co2", "space_group": "P2/m", "property": "relaxed structure and formation energy", "method": {"name": "r²SCAN", "program": "dft", "known_error": "On magnetic metals in our tests, it missed measured formation enthalpies by 0.08 eV per atom and volumes by 2% on average. Its competing phases and elements may have used one too. Put on one zero, their energies agreed within 0.13 meV per atom in nine of ten, but about one magnetic run in fifty ended in another state."}, "notes": ["A learned potential took the relaxation's first steps, and DFT finished it. No distortion of lower symmetry was looked for, except any that an order of spins or orbitals brings, so the crystal may be unstable against one.", "The hull is built from a list of measured and predicted phases of these elements, in the same method. Most of those were relaxed by a learned potential and then loosely by DFT, which in a few left the potential's cell as it was.", "In our tests the cohesive energies of 22 transition metals missed by 0.4 eV per atom on average, and a compound carries its elements' errors in proportion.", "The states at the Fermi level are averaged over about 0.1 eV.", "A label such as Sc1 counts that element's sites, in the structure's order.", "The formation energy is relative to hcp Sc (ferromagnetic in r²SCAN, unlike the real metal; the moments lower that metal by about 40 meV per Sc atom), hcp Mg and ferromagnetic fcc Co (lower in r²SCAN than its usual form).", "Our list of phases has no other structure of this formula, so none was compared.", "r²SCAN puts the magnetic metals Cr, Fe and Co too low in energy beside many of their compounds, so one that has been made can seem unstable, most of all where that element is among its competing phases. In our tests, the formation energies of CoSb, Co₂P, Zr₂Co, HfCo₂, FeGe, FeSi and Cr₃Si lay about 0.1 to 0.2 eV per atom above measured ones, but those of Pt's alloys with Cr or Fe (CrPt₃, FePt, FePt₃ and Fe₃Pt) lay about as far below.", "r²SCAN can give a metal moments that are too large, or that the real one lacks, and can choose the wrong order."], "caution": "Some of these results are doubtful; see the notes after them.", "values": {"formation_energy_eV_per_atom": -0.121, "energy_above_hull_meV_per_atom": 85, "cohesive_energy_eV_per_atom": 3.53, "band_gap_eV": 0.0, "states_at_fermi_level_per_eV_per_atom": 0.74, "unenhanced_sommerfeld_coefficient_mJ_per_K2_per_mol_of_atoms": 1.74, "density_g_per_cm3": 3.34, "volume_Å3_per_atom": 20.5, "magnetic_order": "antiferromagnetic", "kind_of_order_is_decided_in_this_method": false, "net_moment_μB_per_formula_unit": 0.0, "dimensions_of_bonding": 3, "is_polar": false, "nearest_neighbours_Å": {"Co–Co": 2.33, "Sc–Co": 2.52, "Mg–Co": 2.97}, "neighbours": {"Sc1": "2 Co at 2.52 Å (84° apart), 6 Mg (2 at 3.06, 2 at 3.13 and 2 at 3.26 Å) and 5 Sc at 3.29 to 3.52 Å", "Sc2": "4 Co (2 at 2.68 and 2 at 2.70 Å), 6 Mg (2 at 3.24, 2 at 3.32 and 2 at 3.37 Å) and 5 Sc at 3.36 to 3.52 Å", "Mg1": "2 Co at 2.97 Å, 8 Sc (4 at 3.06 and 4 at 3.24 Å) and 2 Mg at 3.36 Å", "Mg2": "1 Co at 3.03 Å, 3 Mg (1 at 3.03 and 2 at 3.36 Å) and 8 Sc at 3.13 to 3.37 Å", "Co": "1 Co at 2.33 Å, 6 Sc (2 at 2.52, 2 at 2.68 and 2 at 2.70 Å) and 2 Mg at 2.97 and 3.03 Å"}, "lowest_mixture_of_other_formulas": [{"formula": "Sc2Mg2Co", "space_group": "I4/mmm", "share_of_atoms": 0.556, "formation_energy_eV_per_atom": -0.19, "structure_is_from": "Alexandria"}, {"formula": "Sc2MgCo", "space_group": "P4/mmm", "share_of_atoms": 0.444, "formation_energy_eV_per_atom": -0.228, "structure_is_by_analogy": true}], "energy_above_that_mixture_meV_per_atom": 85}, "structure": {"cell": {"a": 7.363, "b": 3.364, "c": 7.918, "beta": 109.78}, "sites": [["Sc", "2m", 0.0983, 0, 0.7203], ["Sc", "2m", 0.3971, 0, 0.1699], ["Mg", "1b", 0, 0.5, 0], ["Mg", "2n", 0.2917, 0.5, 0.4935], ["Co", "2n", 0.3475, 0.5, 0.8904]], "relaxed_in": "r²SCAN", "before_relaxation": {"source": "a calculated one, made by putting other elements into a structure from the Materials Project or the Crystallography Open Database and relaxing it with the learned potential PET-OMat", "space_group": "P2/m", "cell": {"a": 7.288, "b": 3.441, "c": 7.804, "beta": 109.81}, "sites": [["Sc", "2m", 0.0995, 0, 0.7226], ["Sc", "2m", 0.4021, 0, 0.166], ["Mg", "1b", 0, 0.5, 0], ["Mg", "2n", 0.2902, 0.5, 0.496], ["Co", "2n", 0.3397, 0.5, 0.8874]]}}, "notes_on_the_results": {"notes": ["The magnetic order is undecided, since the lowest states are too close to rank with confidence."]}, "run_times": {"relaxation_and_ground_state": ["r²SCAN single point, 2 runs (9 atoms): 15 s (48 k-points, spin-polarised) and 18 s (240 k-points, light settings) on 4 vCPUs (AMD EPYC).", "r²SCAN single point, 20 runs (spin-polarised): from 12 s (9 atoms, 240 k-points, light settings) to 72 s (36 atoms, 80 k-points, light settings) on 16 vCPUs (AMD EPYC), summing to 7.5 min.", "r²SCAN relaxation, 2 runs (spin-polarised): 39 s (9 atoms, 216 k-points, 6 steps) and 56 s (18 atoms, 264 k-points, 5 steps) on 16 vCPUs (AMD EPYC).", "r²SCAN single point, 5 runs (18 atoms, spin-polarised, light settings): from 32 s (140 k-points) to 1.9 min (147 k-points) on 16 vCPUs (AMD EPYC), summing to 6.5 min.", "r²SCAN single point with band energies (18 atoms, 264 k-points, bands at 184 k-points, spin-polarised): 79 s on 16 vCPUs (AMD EPYC).", "Together these used 4.5 vCPU-hours."]}}